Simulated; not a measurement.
{"molecule": "CF2Cl", "what": "The cross section and rate for the ionisation of chlorodifluoromethyl radical by electrons, with its polarisability, in the gas", "formula": "CClF2", "about": "Each species is calculated as one molecule in vacuum, in its lowest form found. Molecules are chosen to fill series, and some have never been made.", "series": ["The ions of MF2Cl, in the gas", "The ions of CClX2, in the gas", "The ions of CF2X, in the gas", "The ions of CFₙCl, in the gas", "The ions of CF₃₋ₙClₙ, in the gas", "The ions of CF2Clₙ, in the gas"], "method": {"structure": "The lowest form found of the neutral, a doublet, from starts that the learned potential OrbMol-v2 proposed. It was relaxed in ωB97X-D3(BJ), in PySCF.", "cross_section": "The binary-encounter-Bethe (BEB) model of Kim and Rudd (Phys. Rev. A 50, 3954), a formula with no fitted constant, on the binding and kinetic energies of Hartree–Fock orbitals from PySCF 2.15.1. Those are in def2-TZVP. The level with the largest share (92%) of the orbital that ωB97X-D3(BJ)'s ion lacks is moved to ωB97M-V's vertical ionisation energy, as is any that lies above that, and the others keep Hartree–Fock's energies, which are often too deep. The rates depend strongly on those levels, so they're rougher than the peak. It's the total over all the ions that a collision gives, but leaves out excitation followed by autoionisation. Orbitals of like energies are listed together. Atoms beyond Ne have that basis uncontracted, and SBKJC core potentials, after Huo and Kim (Chem. Phys. Lett. 319, 576). Ionisation from those cores is left out.", "on_G₀W₀'s_levels": "The same sum, on ωB97X-D3(BJ)'s orbitals in that basis, with their binding energies from PySCF's G₀W₀ (density-fitted, by analytic continuation), and with no level moved. Each estimates a band of the photoelectron spectrum, without spin–orbit coupling, though beyond about 20 eV a real band often breaks up into satellites. Levels that DFT puts deeper than 40 eV only keep DFT's energies, and are marked so. A level's make-up is Löwdin's, in the free atoms' orbitals. Each spin has levels of its own, which only roughly stand for the ion's multiplets.", "dipole_and_polarisability": "ωB97M-V without its VV10 term, in PySCF, with all electrons in x2c-TZVPPall and diffuse functions. The polarisability is the electronic part alone, from the dipole in small static fields."}, "checks_against_measurements": ["On 13 measured peak cross sections of main-group molecules (etchants, CO2 and halides of Si, Ga, Ge and Sn), BEB on Hartree–Fock's levels is off by a mean of 1.54 Å² (20.6%), and it misses the limits that were set beforehand (20% in values, 50% in their differences, and 85% of those with the right sign). Its mean signed error is -9.8%, and its largest is 3.71 Å². Its differences between related molecules are 38% off, and 10 of the 11 that are clearly not zero have the right sign. On those 13, BEB on G₀W₀'s levels is off by 22.7%, and misses the limits too. On 7 more (alcohols, oxides of nitrogen and C2H2), which are too few to judge, the two are off by 12.5% and 20.6%, or 16.1% and 19.5% with a rough value for SiMe4.", "The rates, and the cross sections away from the peak, aren't checked.", "On 240 measured photoelectron bands up to 20 eV, of 50 small closed-shell molecules with no metal (matched in order), G₀W₀ is off by a mean of 0.24 eV (1.6%) and at most 1.0 eV, which passes the limit of 3% that was set beforehand. On 58 measured first bands of closed shells, many with heavy atoms, G₀W₀ is off by a mean of 0.15 eV (1.3%) and at most 0.5 eV, which passes the limit of 3% that was set beforehand. Radicals' aren't checked.", "On 16 measured polarisabilities (of hydrides, halides, three metallocenes and OsO4), ωB97M-V is off by a mean of 0.31 Å³ (3.6%), which passes the limit of 6% that was set beforehand, as do its trends. It had no case like this one, so this counts as unchecked."], "vertical_ionisation_energy_eV": {"ωB97M-V": 9.9, "PBE0-D3(BJ)": 10.11, "r²SCAN-D4": 10.01, "B2GP-PLYP-D3(BJ)": 10.06, "CCSD(T)": 10.01}, "Hartree–Fock_orbitals_[binding_eV,kinetic_eV,electrons]": [[11.8, 49.5, 1, "moved to the ionisation energy"], [13.7, 27.3, 3], [14.6, 38.7, 1], [16.8, 51.8, 1], [17.6, 59.5, 1], [18.5, 91.8, 2], [18.8, 87.1, 1], [19.7, 88.4, 1], [20.3, 75.1, 1], [21.4, 65.0, 2], [22.2, 68.1, 1], [22.2, 78.2, 2], [25.0, 74.7, 1], [26.0, 70.4, 1], [31.9, 21.6, 1], [32.4, 24.2, 1], [45.0, 105.5, 2], [46.8, 95.5, 2], [312.3, 436.4, 2], [717.3, 1013.4, 4]], "BEB_cross_section_Å²": {"10 eV": 0.00489, "12 eV": 0.11, "15 eV": 0.397, "20 eV": 1.3, "30 eV": 3.18, "50 eV": 5.21, "70 eV": 5.96, "100 eV": 6.18, "200 eV": 5.38, "500 eV": 3.4, "1000 eV": 2.13}, "its_peak": {"eV": 97, "Å²": 6.18}, "BEB_rate_coefficient_for_Maxwellian_electrons_m³_per_s": {"kT = 2 eV": {"value": 6.9e-17, "with_the_methods'_highest_and_lowest_ionisation_energies": [6.3e-17, 6.9e-17]}, "kT = 3 eV": {"value": 6.4e-16, "with_the_methods'_highest_and_lowest_ionisation_energies": [6.1e-16, 6.4e-16]}, "kT = 5 eV": {"value": 4.9e-15, "with_the_methods'_highest_and_lowest_ionisation_energies": [4.8e-15, 4.9e-15]}, "kT = 10 eV": {"value": 3.1e-14, "with_the_methods'_highest_and_lowest_ionisation_energies": [3.1e-14, 3.1e-14]}}, "on_G₀W₀'s_levels": {"G₀W₀_levels_[binding_eV,kinetic_eV,electrons,make-up]": [[10.2, 57.1, 1, "38% C 2p, 24% Cl 3p"], [13.1, 30.9, 3, "90% Cl 3p"], [13.6, 36.2, 1, "78% Cl 3p"], [15.7, 63.6, 1, "54% F 2p, 35% Cl 3p"], [16.1, 66.9, 1, "60% F 2p, 30% Cl 3p"], [16.3, 92.1, 2, "98% F 2p"], [16.6, 86.8, 1, "97% F 2p"], [17.1, 88.3, 1, "98% F 2p"], [18.3, 69.6, 1, "76% F 2p"], [19.2, 55.5, 2, "50% F 2p, 22% Cl 3p"], [19.3, 65.0, 1, "66% F 2p, 27% C 2p"], [20.4, 80.2, 2, "76% F 2p"], [22.9, 75.8, 2, "55% F 2p"], [27.6, 23.0, 2, "66% Cl 3s"], [38.9, 106.2, 2, "82% F 2s"], [40.6, 94.4, 2, "72% F 2s"], [285.7, 435.9, 2, "100% C 1s", "DFT's"], [675.5, 1012.8, 4, "100% F 1s", "DFT's"]], "BEB_cross_section_Å²": {"12 eV": 0.0759, "15 eV": 0.442, "20 eV": 1.54, "30 eV": 3.73, "50 eV": 5.98, "70 eV": 6.76, "100 eV": 6.97, "200 eV": 6.01, "500 eV": 3.78, "1000 eV": 2.36}, "its_peak": {"eV": 94, "Å²": 6.97}, "BEB_rate_coefficient_for_Maxwellian_electrons_m³_per_s": {"kT = 2 eV": 6.7e-17, "kT = 3 eV": 6.9e-16, "kT = 5 eV": 5.7e-15, "kT = 10 eV": 3.6e-14}, "agreement": "Its first level, at 10.25 eV, is 4% above ωB97M-V's vertical ionisation energy. Its peak is 13% above that on Hartree–Fock's levels, and its rate at kT = 3 eV is 9% above theirs."}, "in_ωB97M-V": {"dipole_moment_D": 0.46, "mean_polarisability_Å³": 4.59}, "atoms_in_ωB97X-D3(BJ)_Å": "C 0.000 0.000 0.000; F -1.188 -0.550 0.182; F 0.539 0.332 1.161; Cl 0.015 1.265 -1.167", "run_times": ["ωB97X-D3(BJ) relaxations of a neutral species, with its vibrations, and its single points in four functionals and with spin–orbit coupling, and its ions at that structure, its Hartree–Fock orbitals and its dipole in small fields, in PySCF (4 atoms): 603 s on 4 vCPUs (Intel Xeon).", "ωB97X-D3(BJ) single points of a neutral and its cation, with the neutral's Hartree–Fock orbitals and G0W0 levels, in PySCF (4 atoms): 29 s on 4 vCPUs (AMD EPYC)."]}